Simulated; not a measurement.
{"formula": "FrAmF6", "space_group": "R-3", "property": "effective masses", "method": {"name": "r²SCAN without spin–orbit coupling or phonons, as the bare bands' conductivity masses, averaged over each edge's carriers at 300 K", "program": "The DFT code and BoltzTraP2 26.3.1"}, "notes": ["A carrier's mass is the harmonic mean over directions.", "The distance to the next band is the least at one k-point, among the states within 0.1 eV of the edge.", "A density-of-states mass is that of one band with both spins which would hold as many carriers.", "The moments are held in their order, which a real crystal may have lost at 300 K. Another order, even of nearly the same energy, can halve or double a heavy mass.", "Values are capped at 50 mₑ. A heavier mass is only rough, and the interpolation's noise can make it far too light.", "In reality an actinide's 5f bands are much changed by spin–orbit coupling and by correlation, which are left out, so the figures for any edge that is made of them are only a rough guide.", "Coordinates of k are in the reciprocal axes of the conventional cell.", "The remaining notes are on the crystal's structure and ground state.", "Nearly all the compounds of Am and Fr from which the hull is built are copies of like elements' compounds, so a missing competing phase is likelier than usual.", "A partly filled 5f shell has several states in r²SCAN, and a calculation can end in one that is up to 0.1 eV per atom above the lowest, with another gap and another ranking of the magnetic orders. In our tests against measurement, r²SCAN bound trivalent americium too weakly, by about 0.8 eV for each Am atom, and tetravalent by 0.4. So it can make americium divalent where it really isn't.", "The ground state's moments on americium are the spins alone, without the orbital moments that spin–orbit coupling brings. In trivalent americium, the usual kind, the orbital moment cancels the spin, so americium may really have no moment.", "r²SCAN puts the filled 5f levels of americium too high and the empty ones too low, so the real gap may be much wider than r²SCAN's, as it was by 1.5 to 2 eV in our tests of three dioxides.", "With spin–orbit coupling a gap in r²SCAN is usually too narrow, so it needn't be nearer the real one than the gap without.", "r²SCAN can choose the wrong magnetic order, or give one to a crystal that really has none."], "caution": "Some of these results are doubtful; see the notes after them.", "structure": {"cell": {"a": 8.12, "c": 8.39}, "sites": [["Fr", "3a", 0, 0, 0], ["Am", "3b", 0, 0, 0.5], ["F", "18f", 0.0472, 0.2223, 0.6458]], "relaxed_in": "r²SCAN", "starting_structure": "a guess, made by putting other elements into another crystal's structure, with its cell estimated from like compounds, by learned potentials and a fit to DFT's volumes"}, "values": {"electron_mass_mₑ": 39, "electron_masses_by_direction_mₑ": {"in the ab plane": 49, "along c": 28}, "electron_density_of_states_mass_mₑ": 18, "effective_density_of_conduction_states_at_300_K_per_cm3": 1.9e+21, "conduction_bottom_at": "near k = (0, 0, 0.69)", "distance_to_the_next_conduction_band_of_its_spin_eV": 0.13, "distance_to_the_conduction_bottom_of_the_other_spin_eV": 1.59, "hole_mass_mₑ": "over 50", "hole_masses_by_direction_mₑ": {"in the ab plane": "over 50", "along c": "over 50"}, "hole_density_of_states_mass_mₑ": 43, "effective_density_of_valence_states_at_300_K_per_cm3": 7.1e+21, "valence_top_at": "zone-boundary point k = (0.5, 0.5, 0)", "distance_to_the_next_valence_band_of_its_spin_eV": 0.0, "distance_to_the_valence_top_of_the_other_spin_eV": 1.17}, "ground_state": {"method": "r²SCAN", "program": "dft", "energy_above_hull_meV_per_atom": 0, "magnetic_order": "ferromagnetic", "kind_of_order_is_decided_in_this_method": false}, "notes_on_the_results": {"notes": ["The conduction band comes within 0.02 eV of its bottom at the zone-boundary point k = (0.5, 0, 0.5) too.", "The valence band comes within 0.02 eV of its top at the zone-boundary point k = (0.5, 0, 0.5) too.", "Holes, whose edge lies at the zone-boundary point k = (0.5, 0.5, 0): 110 mₑ in the ab plane and 120 along c, with a harmonic mean of 120. Their band comes within 0.02 eV of that edge at the zone-boundary point k = (0.5, 0, 0.5), where the gap counts as direct. Their density-of-states mass, that of one band with both spins which would hold as many carriers as all their valleys do, is 43.1 mₑ. At the edge's own wavevector, the next band of its spin lies 0.03 eV lower. Among the states within 0.1 eV of the edge, that vertical distance falls to zero. The other spin's edge lies about 1.17 eV lower.", "HSE06 puts the conduction bottom at zone-boundary point k = (0.5, 0, 0.5), so the electrons' masses may differ from these.", "HSE06 puts the valence top at Γ, so the holes' masses may differ from these.", "The gap of these bands, 1.81 eV, is well under HSE06's, 3.84, so their edges may be other states than the real ones, or have other shapes.", "The remaining notes are on the crystal's structure and ground state.", "The magnetic order is undecided, since the lowest states are too close to rank with confidence."], "on_the_method": {"known_error": "We have no test on magnets or on bands as narrow as its electrons' and holes', whose masses depend strongly on the functional, and whose real carriers often hop as small polarons."}}, "run_times": {"this_property": ["r²SCAN single point with band energies, 5 runs (8 atoms, 432 k-points, spin-polarised): from 27 s (bands at 56 k-points) to 29 s (bands at 2 k-points) on 16 vCPUs, summing to 2.3 min.", "BoltzTraP2, band interpolation and Boltzmann transport (8 atoms, 7 bands, 119 irreducible k-points): 7 s on 4 vCPUs (AMD EPYC).", "Together these used 38 vCPU-minutes."]}}